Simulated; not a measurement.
{"formula": "Ca2SBr2", "space_group": "R-3m", "property": "electric field gradients and quadrupole couplings", "method": {"name": "r²SCAN+rVV10", "program": "dft", "known_error": "In our tests on 74 crystals, 83 quadrupole couplings of various elements lay typically 10% from the measured ones, and within 25% four times in five, though small ones can be far off."}, "notes": ["The gradients are for atoms at rest. Vzz is the tensor's principal value of largest size. A coupling is the size of eQVzz/h, for the isotope's tabulated quadrupole moment Q (Stone, IAEA, INDC(NDS)-0833, 2021).", "The remaining notes are on the crystal's structure and ground state.", "The gap in r²SCAN+rVV10 is typically 20 to 30% too narrow, by our tests."], "values": {"sites": {"Ca": {"Vzz_1e21_V_per_m2": 0.3, "asymmetry": 0.0, "isotope": "43Ca", "quadrupole_coupling_size_MHz": 0.296, "highest_NQR_line_MHz": 0.064}, "S": {"Vzz_1e21_V_per_m2": -0.94, "asymmetry": 0.0, "isotope": "33S", "quadrupole_coupling_size_MHz": 1.58, "highest_NQR_line_MHz": 0.79}, "Br": {"Vzz_1e21_V_per_m2": -0.199, "asymmetry": 0.0, "Vzz_axis": "along c", "isotope": "79Br", "quadrupole_coupling_size_MHz": 1.48, "highest_NQR_line_MHz": 0.742}}}, "structure": {"cell": {"a": 4.105, "c": 28.835}, "sites": [["Ca", "6c", 0, 0, 0.3895], ["S", "3a", 0, 0, 0], ["Br", "6c", 0, 0, 0.2213]], "relaxed_in": "r²SCAN+rVV10", "starting_structure": "a calculated one from the Alexandria database"}, "ground_state": {"method": "r²SCAN+rVV10", "program": "dft", "energy_above_hull_meV_per_atom": 9, "magnetic_order": "none"}, "notes_on_the_results": {"notes": ["By Löwdin's projections, Br's p orbital along the axis of Vzz holds 1.82 electrons, and the two across it 1.82 each on average. These counts move charge from anions to cations, so they compare only between sites with like neighbours, and to about 0.03 electron. In our tests an imbalance of under 0.2 electron followed the gradient poorly."]}, "run_times": {"this_property": ["r²SCAN+rVV10 single point with electric field gradients (5 atoms, 338 k-points): 4 s on 4 vCPUs (AMD EPYC).", "r²SCAN+rVV10 single point (5 atoms, 338 k-points): 8 s on 4 vCPUs (AMD EPYC).", "Together these used 48 vCPU-seconds."]}}